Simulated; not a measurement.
{"formula": "Sc5Au4Sn", "space_group": "P4/mmm", "property": "magnetic ground state among collinear orders", "method": {"name": "r²SCAN", "program": "dft", "known_error": "On metals with no moment on V to Ni or in an f shell in our tests, it told rightly whether a magnet has a net moment or is an antiferromagnet in 4 of 7, gave moments to 7 of 18 that have no magnetic order, and made weak magnets' moments several times too large. Its competing phases and elements may have used any of our builds. Put on one zero, their energies agreed within 0.13 meV per atom in nine of ten, but about one magnetic run in fifty ended in another state."}, "notes": ["The moments are spins alone, and a site's is that within a sphere whose radius is about 0.4 of its atom's shortest bond.", "A label such as Sc3 counts that element's sites, in the structure's order.", "The values with spin–orbit coupling rest on a further run, with no atom moved and the spins started along c. All the others leave it out.", "The polarisation is averaged over about 0.1 eV."], "caution": "Some of these results are doubtful; see the notes after them.", "values": {"magnetic_order": "ferromagnetic", "kind_of_order_is_decided_in_this_method": false, "net_moment_μB_per_formula_unit": 0.31, "magnetisation_T": 0.018, "site_moments_μB": {"Sc3": 0.11}, "spin_polarisation_at_fermi_level_percent": 16, "with_spin_orbit": {"net_spin_moment_μB_per_formula_unit": 0.29}, "without_it_on_the_same_k_points": {"net_spin_moment_μB_per_formula_unit": 0.35}, "list_of_orders": [{"order": "parallel spins", "energy_meV_per_magnetic_atom": 0}, {"order": "no moments", "energy_meV_per_magnetic_atom": 4.2}]}, "structure": {"cell": {"a": 3.376, "c": 17.609}, "sites": [["Sc", "1a", 0, 0, 0], ["Sc", "2g", 0, 0, 0.1923], ["Sc", "2g", 0, 0, 0.3856], ["Au", "2h", 0.5, 0.5, 0.0962], ["Au", "2h", 0.5, 0.5, 0.2867], ["Sn", "1d", 0.5, 0.5, 0.5]], "relaxed_in": "r²SCAN", "starting_structure": "a calculated one from the Alexandria database"}, "ground_state": {"method": "r²SCAN", "program": "dft", "energy_above_hull_meV_per_atom": 51}, "notes_on_the_results": {"notes": ["By their coarse meshes of k-points, the list's energies can be several meV off.", "The magnetic order is undecided, since the lowest states are too close to rank with confidence. One of them has no moments, and the values are for another. DFT often gives a metal weak moments that the real one lacks, so this one's may not be real.", "This is the lowest state found from 13 collinear starts. The list's distances and energies, per magnetic atom, are from rougher runs with fewer k-points, on the structure relaxed from parallel spins. With the full k-points, and relaxed only where that promised a gain, the best other state lies 0.8 meV per magnetic atom higher. The atoms that count as magnetic here are 2/5 of the Sc."]}}